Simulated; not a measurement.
{"material": "amorphous SiO₂/largely crystalline HfO₂ with an oxide layer of 75% Ti and 25% C", "family": "dipole layers between amorphous silica and largely crystalline hafnia", "design": {"dopant": "Ti", "codopant": "C", "share": 25}, "added_cations_1e14_per_cm2": {"C": 1.81, "Ti": 5.44}, "method": "Learned potentials made this structure. NEP89 quenched the two films, and PET-MAD relaxed them, and then, with every mass set to 25 u, melted the middle of the stack at 5000 K, held it at 3200 K for 4.5 ps, cooled it to 1400 K in 9 ps and then to 100 K, and relaxed it. r²SCAN at 500 eV (PAW, Γ point, dipole correction) then relaxed it for up to 12 steps, towards 0.12 eV/Å. Atoms tagged 0 stayed where the potentials put them, and those tagged 2 moved as one body. The undoped stacks' and crystalline oxides' values were calculated beforehand in the DFT code, with the same PAW files. A threshold shift is the vacuum step of a blank, which is the same stack with a layer of HfO₂, less this stack's. In trials with C alone, no chain of bonds joined the silica to the hafnia in 12 of 16 cells. The shift of such a cell is that of two separate faces with the oxide between them, and not of a bonded gate stack. About half of the carbon was free CO₂.", "check_against_measurements": "This method missed its check: for six elements, differences between mean shifts were 0.32 V off, where 0.25 was allowed and predicting no change gives 0.44. That supports a large change's direction, and not its size. The other quantities are unchecked. No measured shift was compared for C. Measured with Ti alone, in other stacks: about +0.25 V for 1 nm of its oxide (Maeng et al., Applied Physics Letters 96, 082905, 2010).", "limits": "There is no silicon channel, gate metal or fixed charge, and the layer was put at the interface by hand. The potentials have no explicit long-range electrostatics. PET-MAD's energies favour large dipoles more than r²SCAN's do, so it probably exaggerates differences between layers. The slab's free faces can set its gap. The melt's height is fixed by an assumed volume for each oxide, which the added thickness mostly repeats.", "note": "This is one small glass. Its step scatters from glass to glass by 0.6 to 1.2 V, depending on the layer, so only the mean of many is a prediction. A state's shares are as the DFT code divides it among the atoms, and another division would give other shares.", "zero_of_the_shifts": "The blank only adds HfO₂ to HfO₂, which should shift nothing, yet its vacuum step lies 0.26 ± 0.05 V from that of the stack with no layer, for an unknown cause. So the zero of these shifts is unsure by about that much, and those from the blank were mostly more negative than the measured ones. This layer's mean shift is negative from the blank and positive from the stack with no layer, so the calculation doesn't show which way it moves a threshold.", "threshold_shift_of_all_cells_V": {"mean": -0.143, "standard_error": 0.059, "cells": 124, "mean_from_the_stack_with_no_layer": 0.131}, "r2SCAN": {"vacuum_step_hafnia_less_silica_eV": -0.61, "slab_gap_eV": 3.352, "highest_filled_state_shares": {"Si": 0.0, "O": 0.95, "Hf": 0.03, "Ti": 0.02, "C": 0.0}, "lowest_empty_state_shares": {"Si": 0.0, "O": 0.19, "Hf": 0.05, "Ti": 0.75, "C": 0.0}, "threshold_shift_V": -0.93, "largest_force_left_eV_per_angstrom": 0.119, "dopants": {"C": {"effective_coordination_number": 2.47, "oxygen_bond_angstrom": 1.215, "share_of_its_oxygens_on_Si": 0.2, "share_of_its_oxygens_on_Hf": 0.2}, "Ti": {"effective_coordination_number": 4.55, "oxygen_bond_angstrom": 1.881, "share_of_its_oxygens_on_Si": 0.2, "share_of_its_oxygens_on_Hf": 0.72}}, "Si_O_Si_bridges": 44, "oxygens_on_one_Si": 8, "O_O_bonds": 0}, "structure_from_the_learned_potentials": {"cell_angstrom": [10.5, 10.5, 30.0], "elements": "Si O Si O O O O Si Si Si O Si Si O O O O O Si O O O Si Si O O Si O O Si Si O Si O O O O O Si O O Si O O O O O Si Si O O O O Si Si O O O O O O Si Si O O O O Si O Si O O O Hf Hf O Hf Hf O Hf Hf O O O O O O O O O Hf Hf Hf O O O O O O O Hf Hf Hf Hf O O O O Hf O O O Hf O O Hf O O O O O Hf O O O O O Hf O O O O Hf O Hf Hf Hf Hf O O O O O Hf Ti O O O O O C Ti C O O O O O Ti Ti O O O Ti O Ti O O", "tags": "111110010000110110011101010101100001001110000101001011000001110010111011222111211211211111222111121211121212111112122212112122121112111112111221111111111111111111111111", "positions_angstrom": [[6.744, 5.328, 9.881], [9.1, 6.26, 18.685], [1.517, 4.252, 10.927], [6.028, 0.446, 12.663], [8.123, 6.954, 13.574], [4.228, 0.771, 6.337], [3.615, 0.023, 8.692], [0.109, 6.95, 10.418], [8.544, 1.323, 6.453], [1.654, 8.799, 6.958], [7.317, 7.693, 6.435], [6.32, 3.353, 6.489], [5.104, 1.699, 12.225], [7.339, 3.791, 9.92], [10.498, 6.438, 8.879], [5.19, 5.113, 9.623], [9.177, 7.132, 11.086], [3.289, 8.769, 6.788], [4.272, 9.977, 7.307], [6.939, 6.03, 11.323], [0.492, 10.142, 12.642], [9.909, 4.336, 14.3], [1.027, 1.058, 6.169], [6.51, 2.396, 9.576], [3.034, 5.487, 8.354], [7.252, 0.943, 9.909], [7.544, 6.204, 7.077], [0.9, 8.321, 10.865], [8.376, 9.32, 8.318], [7.16, 9.869, 12.978], [9.928, 0.328, 13.667], [3.107, 3.1, 7.463], [0.102, 6.146, 7.299], [7.594, 2.522, 5.905], [7.888, 10.376, 6.037], [9.848, 10.151, 15.1], [9.104, 5.886, 6.77], [1.35, 9.315, 8.499], [0.521, 3.262, 13.757], [9.656, 10.335, 10.312], [0.958, 5.799, 11.213], [2.081, 4.222, 7.999], [1.308, 1.248, 7.774], [0.946, 4.78, 6.991], [2.177, 1.953, 5.39], [0.981, 3.428, 12.188], [8.712, 1.345, 8.098], [7.846, 7.179, 11.996], [7.343, 9.203, 7.038], [6.665, 4.953, 6.497], [8.523, 0.188, 12.901], [1.139, 9.95, 5.91], [7.178, 8.665, 11.867], [3.703, 5.586, 9.889], [8.544, 0.18, 9.222], [5.803, 9.532, 7.429], [6.145, 2.661, 7.968], [0.892, 7.412, 6.649], [7.179, 6.339, 8.656], [3.674, 1.279, 12.836], [1.245, 3.763, 9.388], [0.532, 9.919, 11.062], [2.012, 0.276, 8.886], [4.918, 3.121, 5.652], [3.119, 4.434, 10.933], [10.025, 1.533, 5.808], [1.643, 0.447, 10.435], [7.616, 7.726, 14.949], [5.285, 2.208, 10.682], [3.613, 2.255, 6.163], [3.428, 6.936, 10.712], [6.375, 6.872, 15.567], [2.083, 9.641, 22.761], [9.089, 7.969, 23.891], [0.35, 5.533, 22.282], [0.46, 5.673, 16.871], [9.114, 2.581, 21.385], [3.592, 8.676, 17.372], [9.099, 4.543, 22.788], [3.816, 5.333, 18.45], [5.547, 7.795, 20.134], [7.34, 6.724, 24.019], [4.846, 10.062, 18.304], [7.307, 1.168, 21.472], [5.588, 1.577, 23.465], [3.951, 9.017, 20.57], [7.257, 8.962, 19.951], [3.438, 5.287, 16.422], [0.52, 0.467, 17.398], [5.608, 4.491, 18.584], [3.83, 0.242, 23.298], [7.332, 0.241, 23.309], [5.587, 7.978, 23.884], [3.802, 1.074, 21.514], [9.542, 9.151, 18.44], [9.082, 1.143, 19.705], [3.446, 1.913, 17.33], [3.842, 9.164, 24.601], [1.982, 0.557, 15.036], [9.09, 1.573, 23.481], [0.386, 0.175, 19.414], [1.641, 1.934, 16.501], [5.179, 1.074, 16.858], [3.85, 5.536, 22.281], [3.863, 6.306, 20.366], [2.089, 1.577, 23.463], [7.194, 6.322, 20.304], [2.078, 7.07, 22.084], [7.564, 4.816, 18.833], [3.847, 3.599, 21.242], [7.026, 1.024, 17.559], [2.453, 7.067, 18.294], [2.101, 2.598, 21.645], [5.6, 4.55, 22.778], [0.123, 3.208, 17.213], [0.329, 0.239, 23.308], [5.58, 7.07, 22.079], [3.84, 6.722, 24.022], [8.168, 4.549, 16.89], [0.335, 9.159, 24.609], [5.548, 4.269, 14.96], [7.205, 0.46, 19.42], [7.329, 9.162, 24.61], [3.619, 7.546, 15.714], [2.099, 4.547, 22.78], [0.34, 6.718, 24.028], [7.244, 3.685, 21.059], [7.355, 5.534, 22.281], [0.434, 3.677, 21.106], [2.339, 9.599, 18.836], [10.194, 1.885, 13.794], [5.589, 9.642, 22.749], [2.762, 7.1, 12.645], [0.389, 8.877, 20.484], [0.301, 4.771, 18.894], [9.133, 7.747, 19.956], [5.579, 2.616, 21.658], [2.086, 7.973, 23.89], [8.816, 7.932, 16.004], [2.123, 1.422, 19.758], [0.329, 1.145, 21.474], [9.093, 7.066, 22.083], [9.083, 9.637, 22.764], [2.154, 7.864, 20.157], [9.765, 4.427, 16.127], [5.573, 8.183, 9.628], [0.504, 6.283, 20.312], [5.501, 2.065, 15.065], [4.419, 9.558, 11.082], [2.206, 4.297, 18.94], [5.533, 3.153, 14.403], [3.705, 0.382, 19.727], [4.99, 8.856, 10.364], [6.991, 9.164, 14.43], [9.128, 3.744, 19.498], [2.965, 8.912, 13.257], [5.582, 3.078, 13.09], [4.349, 6.3, 13.466], [3.33, 10.452, 14.127], [10.143, 9.167, 16.6], [4.347, 10.096, 15.75], [1.666, 3.199, 14.886], [1.259, 8.348, 16.388], [4.782, 6.09, 15.185], [4.971, 7.375, 18.249], [1.886, 6.573, 15.956], [5.412, 1.489, 19.766], [1.63, 6.402, 14.206]]}, "structure_after_r2SCAN": {"cell_angstrom": [10.5, 10.5, 30.0], "elements": "Si O Si O O O O Si Si Si O Si Si O O O O O Si O O O Si Si O O Si O O Si Si O Si O O O O O Si O O Si O O O O O Si Si O O O O Si Si O O O O O O Si Si O O O O Si O Si O O O Hf Hf O Hf Hf O Hf Hf O O O O O O O O O Hf Hf Hf O O O O O O O Hf Hf Hf Hf O O O O Hf O O O Hf O O Hf O O O O O Hf O O O O O Hf O O O O Hf O Hf Hf Hf Hf O O O O O Hf Ti O O O O O C Ti C O O O O O Ti Ti O O O Ti O Ti O O", "tags": "111110010000110110011101010101100001001110000101001011000001110010111011222111211211211111222111121211121212111112122212112122121112111112111221111111111111111111111111", "positions_angstrom": [[6.738, 5.342, 9.886], [9.059, 6.449, 18.373], [1.494, 4.311, 10.87], [5.848, 0.517, 12.592], [8.12, 7.114, 13.478], [4.228, 0.771, 6.337], [3.615, 0.023, 8.692], [0.086, 7.002, 10.396], [8.544, 1.323, 6.453], [1.654, 8.799, 6.958], [7.317, 7.693, 6.435], [6.32, 3.353, 6.489], [5.02, 1.818, 12.094], [7.338, 3.806, 9.92], [10.498, 6.438, 8.879], [5.182, 5.145, 9.647], [9.143, 7.272, 10.992], [3.289, 8.769, 6.788], [4.272, 9.977, 7.307], [6.954, 6.084, 11.299], [0.357, 10.27, 12.615], [9.789, 4.552, 13.968], [1.027, 1.058, 6.169], [6.523, 2.411, 9.552], [3.034, 5.487, 8.354], [7.263, 0.96, 9.912], [7.544, 6.204, 7.077], [0.909, 8.353, 10.91], [8.376, 9.32, 8.318], [7.059, 10.002, 12.843], [9.748, 0.519, 13.537], [3.107, 3.1, 7.463], [0.102, 6.146, 7.299], [7.594, 2.522, 5.905], [7.888, 10.376, 6.037], [9.599, 10.363, 14.966], [9.104, 5.886, 6.77], [1.35, 9.315, 8.499], [0.38, 3.413, 13.562], [9.68, 10.33, 10.264], [0.907, 5.839, 11.185], [2.081, 4.222, 7.999], [1.308, 1.248, 7.774], [0.946, 4.78, 6.991], [2.177, 1.953, 5.39], [0.891, 3.408, 12.022], [8.712, 1.345, 8.098], [7.816, 7.299, 11.909], [7.343, 9.203, 7.038], [6.665, 4.953, 6.497], [8.375, 0.394, 12.706], [1.139, 9.95, 5.91], [7.122, 8.773, 11.756], [3.694, 5.633, 9.864], [8.544, 0.18, 9.222], [5.803, 9.532, 7.429], [6.145, 2.661, 7.968], [0.892, 7.412, 6.649], [7.179, 6.339, 8.656], [3.553, 1.518, 12.662], [1.245, 3.771, 9.356], [0.529, 9.965, 11.068], [2.012, 0.276, 8.886], [4.918, 3.121, 5.652], [3.087, 4.521, 10.932], [10.025, 1.533, 5.808], [1.657, 0.459, 10.434], [7.57, 7.886, 14.826], [5.222, 2.227, 10.535], [3.613, 2.255, 6.163], [3.35, 7.032, 10.545], [6.303, 7.058, 15.412], [2.039, 9.795, 22.423], [9.045, 8.124, 23.553], [0.306, 5.687, 21.945], [0.395, 5.828, 16.571], [9.061, 2.75, 21.067], [3.539, 8.852, 17.07], [9.054, 4.698, 22.451], [3.759, 5.484, 18.132], [5.496, 7.956, 19.808], [7.296, 6.879, 23.681], [4.79, 10.23, 17.995], [7.254, 1.33, 21.143], [5.543, 1.732, 23.128], [3.907, 9.173, 20.253], [7.203, 9.122, 19.644], [3.39, 5.474, 16.099], [0.483, 0.653, 17.147], [5.561, 4.671, 18.248], [3.786, 0.396, 22.96], [7.287, 0.396, 22.972], [5.542, 8.132, 23.547], [3.763, 1.247, 21.181], [9.478, 9.357, 18.186], [9.04, 1.329, 19.395], [3.419, 2.095, 17.04], [3.798, 9.318, 24.263], [1.852, 0.784, 14.821], [9.046, 1.728, 23.144], [0.341, 0.339, 19.15], [1.576, 2.149, 16.305], [5.15, 1.256, 16.583], [3.806, 5.691, 21.944], [3.812, 6.457, 20.027], [2.045, 1.732, 23.126], [7.139, 6.491, 19.975], [2.034, 7.225, 21.747], [7.517, 5.01, 18.496], [3.802, 3.767, 20.9], [7.01, 1.149, 17.243], [2.397, 7.216, 17.96], [2.061, 2.764, 21.318], [5.556, 4.704, 22.44], [0.006, 3.378, 16.967], [0.285, 0.394, 22.97], [5.536, 7.224, 21.741], [3.795, 6.877, 23.684], [8.119, 4.752, 16.565], [0.291, 9.314, 24.272], [5.564, 4.525, 14.63], [7.182, 0.614, 19.103], [7.285, 9.317, 24.272], [3.544, 7.749, 15.412], [2.055, 4.702, 22.442], [0.296, 6.873, 23.69], [7.195, 3.841, 20.743], [7.311, 5.688, 21.943], [0.386, 3.83, 20.77], [2.279, 9.752, 18.54], [10.017, 2.069, 13.704], [5.544, 9.797, 22.411], [2.671, 7.315, 12.456], [0.34, 9.027, 20.196], [0.24, 4.93, 18.569], [9.067, 7.912, 19.658], [5.533, 2.774, 21.328], [2.042, 8.127, 23.552], [8.773, 8.069, 15.869], [2.083, 1.59, 19.431], [0.293, 1.305, 21.146], [9.048, 7.221, 21.745], [9.039, 9.791, 22.426], [2.094, 8.012, 19.831], [9.704, 4.582, 15.811], [5.575, 8.172, 9.565], [0.475, 6.44, 19.984], [5.54, 2.332, 14.88], [4.413, 9.532, 11.032], [2.147, 4.426, 18.564], [5.554, 3.377, 14.155], [3.661, 0.535, 19.409], [4.991, 8.841, 10.307], [6.954, 9.32, 14.304], [9.057, 3.935, 19.179], [2.787, 9.139, 13.054], [5.587, 3.214, 12.849], [4.331, 6.574, 13.189], [3.204, 10.661, 13.925], [10.079, 9.351, 16.383], [4.27, 10.301, 15.472], [1.51, 3.433, 14.705], [1.193, 8.54, 16.1], [4.723, 6.307, 14.913], [4.901, 7.553, 17.933], [1.815, 6.759, 15.705], [5.378, 1.65, 19.425], [1.557, 6.554, 13.961]]}, "run_times": ["melt and quench of 2 cells with the learned potential PET-MAD, 64 runs (168 atoms): 2,254 to 6,858 s each on 4 vCPUs (AMD EPYC, Intel Xeon).", "r²SCAN relaxation, 124 runs (168 atoms): 97 to 1,110 s each on 16 vCPUs (AMD EPYC, Intel Xeon).", "HSE06 single point, 4 runs (168 atoms): 434 to 783 s each on 16 vCPUs (AMD EPYC, Intel Xeon)."]}